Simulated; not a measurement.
{"material": "amorphous SiO₂/largely crystalline HfO₂ with an oxide layer of 50% Al and 50% Tc", "family": "dipole layers between amorphous silica and largely crystalline hafnia", "design": {"dopant": "Tc", "codopant": "Al", "share": 50}, "added_cations_1e14_per_cm2": {"Al": 3.63, "Tc": 3.63}, "method": "Learned potentials made this structure. NEP89 quenched the two films, and PET-MAD relaxed them, and then, with every mass set to 25 u, melted the middle of the stack at 5000 K, held it at 3200 K for 4.5 ps, cooled it to 1400 K in 9 ps and then to 100 K, and relaxed it. r²SCAN at 500 eV (PAW, Γ point, dipole correction) then relaxed it for up to 12 steps, towards 0.12 eV/Å. Atoms tagged 0 stayed where the potentials put them, and those tagged 2 moved as one body. The undoped stacks' and crystalline oxides' values were calculated beforehand in the DFT code, with the same PAW files. A threshold shift is the vacuum step of a blank, which is the same stack with a layer of HfO₂, less this stack's. In trials with Tc alone, no chain of bonds joined the silica to the hafnia in 8 of 11 cells. The shift of such a cell is that of two separate faces with the oxide between them, and not of a bonded gate stack.", "check_against_measurements": "This method missed its check: for six elements, differences between mean shifts were 0.32 V off, where 0.25 was allowed and predicting no change gives 0.44. That supports a large change's direction, and not its size. The other quantities are unchecked. Measured with Al alone, in other stacks: +40 mV for each 10¹⁴/cm² (Suarez-Segovia et al., IEEE Electron Device Letters), and +0.12 V for 0.56 nm of its oxide (Zheng et al., IEEE Transactions on Electron Devices, 2022). No measured shift was compared for Tc.", "limits": "There is no silicon channel, gate metal or fixed charge, and the layer was put at the interface by hand. The potentials have no explicit long-range electrostatics. PET-MAD's energies favour large dipoles more than r²SCAN's do, so it probably exaggerates differences between layers. The slab's free faces can set its gap. The melt's height is fixed by an assumed volume for each oxide, which the added thickness mostly repeats.", "note": "This is one small glass. Its step scatters from glass to glass by 0.6 to 1.2 V, depending on the layer, so only the mean of many is a prediction. A state's shares are as the DFT code divides it among the atoms, and another division would give other shares.", "zero_of_the_shifts": "The blank only adds HfO₂ to HfO₂, which should shift nothing, yet its vacuum step lies 0.26 ± 0.05 V from that of the stack with no layer, for an unknown cause. So the zero of these shifts is unsure by about that much, and those from the blank were mostly more negative than the measured ones.", "left_out_of_the_mean_because": "the gap was under 0.2 eV", "r2SCAN": {"vacuum_step_hafnia_less_silica_eV": -2.253, "slab_gap_eV": 0.066, "highest_filled_state_shares": {"O": 0.42, "Si": 0.0, "Hf": 0.02, "Tc": 0.54, "Al": 0.01}, "lowest_empty_state_shares": {"O": 0.43, "Si": 0.01, "Hf": 0.02, "Tc": 0.53, "Al": 0.01}, "threshold_shift_V": 0.476, "largest_force_left_eV_per_angstrom": 0.112, "dopants": {"Al": {"effective_coordination_number": 4.21, "oxygen_bond_angstrom": 1.787, "share_of_its_oxygens_on_Si": 0.47, "share_of_its_oxygens_on_Hf": 0.12}, "Tc": {"effective_coordination_number": 4.14, "oxygen_bond_angstrom": 1.76, "share_of_its_oxygens_on_Si": 0.12, "share_of_its_oxygens_on_Hf": 0.47}}, "Si_O_Si_bridges": 44, "oxygens_on_one_Si": 9, "O_O_bonds": 1}, "structure_from_the_learned_potentials": {"cell_angstrom": [10.5, 10.5, 31.0], "elements": "O O Si O Si Si Si O O O O Si O O O O O O O Si O Si O Si O Si Si O O Si O Si O O O O O Si O O Si O Si Si O O Si O O O O Si Si O O O Si O Si O O O O O O O O Si O Si Si O O O O O Hf O O Hf Hf Hf O O Hf O O O O O Hf O O Hf Hf Hf Hf O O O O O Hf O Hf O O O Hf O O O O O O O Hf Hf Hf Hf Hf O Hf Hf O O O O O O Hf O O Hf O O O Hf O O Hf O O O O O O O O O O Tc O Al O Tc Al O O Tc O O Al O Tc O O O O Al O O", "tags": "1010111001001001011010101001001001000011101110100000010011100111011000101121211111112112222112121211112112212112222211111121211111112111122111111111111111111111111111111111", "positions_angstrom": [[3.65, 1.222, 10.029], [4.858, 1.587, 7.748], [4.737, 6.556, 9.647], [4.294, 5.002, 6.826], [0.485, 2.771, 11.602], [3.136, 1.152, 11.546], [4.826, 8.951, 14.346], [9.667, 4.363, 6.23], [8.791, 8.791, 8.374], [2.329, 10.256, 11.678], [9.619, 6.216, 7.894], [8.195, 3.984, 6.851], [1.724, 5.088, 12.328], [8.882, 0.385, 5.279], [7.023, 5.058, 6.495], [8.431, 5.252, 10.647], [2.601, 3.229, 6.014], [4.386, 1.296, 12.49], [8.085, 2.629, 10.836], [2.325, 1.642, 6.115], [2.377, 7.57, 11.921], [7.65, 1.052, 6.125], [6.681, 5.957, 16.13], [9.894, 7.629, 8.63], [5.758, 7.758, 13.559], [5.708, 5.776, 7.083], [1.197, 8.036, 6.354], [9.801, 6.142, 12.697], [0.794, 8.129, 7.952], [0.125, 5.529, 6.8], [5.171, 3.941, 14.982], [8.999, 10.402, 8.379], [2.305, 1.253, 7.718], [1.705, 0.953, 14.482], [0.942, 1.291, 5.372], [7.701, 0.554, 7.677], [5.988, 5.991, 8.67], [3.509, 1.893, 8.625], [5.729, 9.51, 11.685], [7.847, 7.627, 11.879], [3.015, 6.056, 12.012], [0.524, 9.231, 5.502], [6.278, 8.057, 11.962], [2.144, 8.982, 12.671], [0.245, 4.444, 14.886], [8.339, 3.732, 8.448], [0.466, 5.215, 13.359], [3.242, 3.494, 8.634], [4.696, 9.592, 7.191], [5.389, 7.23, 6.421], [7.774, 2.646, 6.072], [4.857, 0.524, 6.49], [4.173, 8.086, 7.099], [3.616, 5.701, 10.512], [3.883, 7.493, 8.592], [3.593, 0.827, 5.506], [8.805, 3.825, 9.993], [4.625, 8.045, 15.726], [9.005, 6.61, 11.365], [1.544, 5.079, 7.46], [6.196, 0.616, 5.591], [10.416, 3.444, 10.234], [2.026, 2.375, 11.703], [9.936, 7.346, 10.239], [0.556, 6.672, 5.733], [9.067, 0.361, 9.896], [4.022, 5.84, 13.258], [10.387, 0.167, 5.859], [2.803, 8.039, 6.238], [2.924, 4.26, 7.229], [8.632, 1.146, 11.222], [10.269, 0.291, 7.469], [4.272, 4.662, 20.968], [8.56, 1.076, 22.872], [6.114, 4.574, 23.897], [2.897, 10.124, 19.389], [1.84, 6.32, 24.874], [6.45, 2.294, 13.236], [1.353, 7.449, 16.909], [4.78, 6.562, 20.152], [5.033, 2.932, 20.432], [5.047, 6.116, 14.996], [8.051, 3.779, 14.815], [8.436, 8.13, 22.894], [9.525, 1.072, 24.652], [4.955, 2.824, 22.659], [3.216, 6.074, 18.853], [6.113, 1.074, 23.905], [8.311, 2.821, 24.999], [3.169, 8.072, 24.836], [7.002, 6.326, 23.279], [3.714, 5.755, 16.453], [9.577, 1.324, 14.45], [1.84, 9.818, 24.878], [4.098, 8.044, 23.063], [7.003, 2.823, 23.28], [4.135, 1.022, 23.023], [8.309, 6.316, 24.994], [5.153, 6.392, 22.356], [7.854, 6.184, 21.347], [6.156, 8.087, 20.657], [3.444, 8.176, 21.091], [9.527, 4.572, 24.639], [0.726, 0.53, 17.019], [9.374, 0.526, 20.996], [3.165, 1.07, 24.825], [0.088, 2.814, 23.936], [9.526, 2.711, 16.62], [7.003, 9.824, 23.282], [8.486, 4.391, 22.948], [2.769, 6.327, 23.083], [8.308, 9.818, 25.005], [0.087, 6.319, 23.938], [0.087, 9.818, 23.947], [6.112, 8.074, 23.906], [0.8, 4.567, 25.712], [4.116, 4.682, 23.062], [4.982, 9.732, 20.1], [3.162, 4.217, 17.987], [8.831, 4.416, 20.896], [3.366, 7.666, 17.403], [6.944, 3.165, 21.184], [9.525, 8.072, 24.648], [8.203, 8.06, 20.657], [3.167, 4.574, 24.824], [6.408, 1.742, 16.134], [1.103, 6.498, 14.476], [2.584, 9.801, 22.922], [0.278, 4.648, 21.202], [7.601, 10.011, 21.181], [7.63, 5.911, 17.874], [2.125, 8.944, 18.892], [0.8, 1.072, 25.721], [1.244, 2.953, 21.026], [1.291, 4.779, 17.212], [8.31, 7.508, 18.774], [8.886, 4.522, 18.804], [1.839, 2.819, 24.872], [0.798, 8.066, 25.719], [5.1, 9.808, 22.398], [1.703, 9.435, 20.909], [7.705, 0.453, 12.268], [0.965, 0.831, 21.169], [2.462, 2.896, 22.819], [0.656, 9.253, 13.284], [4.712, 8.213, 18.697], [10.176, 9.068, 20.778], [9.53, 2.504, 20.788], [7.53, 2.547, 18.496], [4.925, 3.073, 18.343], [10.324, 3.589, 12.863], [9.353, 2.498, 18.317], [9.324, 0.793, 18.866], [9.717, 3.008, 14.656], [10.211, 1.287, 11.89], [2.137, 0.845, 16.191], [6.081, 1.802, 17.876], [3.152, 10.003, 16.542], [3.312, 9.065, 13.801], [0.594, 6.028, 16.162], [0.44, 2.913, 18.869], [2.711, 3.243, 19.693], [0.144, 0.383, 13.516], [6.102, 5.6, 19.061], [6.53, 2.898, 14.807], [5.659, 10.289, 14.34], [5.813, 0.4, 18.795], [2.784, 2.382, 16.735], [9.434, 6.195, 16.467], [5.934, 0.434, 12.683], [4.227, 1.132, 20.92], [5.563, 7.139, 10.879]]}, "structure_after_r2SCAN": {"cell_angstrom": [10.5, 10.5, 31.0], "elements": "O O Si O Si Si Si O O O O Si O O O O O O O Si O Si O Si O Si Si O O Si O Si O O O O O Si O O Si O Si Si O O Si O O O O Si Si O O O Si O Si O O O O O O O O Si O Si Si O O O O O Hf O O Hf Hf Hf O O Hf O O O O O Hf O O Hf Hf Hf Hf O O O O O Hf O Hf O O O Hf O O O O O O O Hf Hf Hf Hf Hf O Hf Hf O O O O O O Hf O O Hf O O O Hf O O Hf O O O O O O O O O O Tc O Al O Tc Al O O Tc O O Al O Tc O O O O Al O O", "tags": "1010111001001001011010101001001001000011101110100000010011100111011000101121211111112112222112121211112112212112222211111121211111112111122111111111111111111111111111111111", "positions_angstrom": [[3.702, 1.229, 10.019], [4.858, 1.587, 7.748], [4.808, 6.652, 9.646], [4.294, 5.002, 6.826], [0.628, 2.97, 11.584], [3.266, 1.348, 11.555], [5.024, 9.246, 14.313], [9.667, 4.363, 6.23], [8.791, 8.791, 8.374], [2.405, 10.502, 11.79], [9.619, 6.216, 7.894], [8.195, 3.984, 6.851], [1.846, 5.329, 12.276], [8.882, 0.385, 5.279], [7.023, 5.058, 6.495], [8.448, 5.313, 10.633], [2.601, 3.229, 6.014], [4.56, 1.519, 12.432], [8.21, 2.668, 10.812], [2.325, 1.642, 6.115], [2.524, 7.828, 11.915], [7.65, 1.052, 6.125], [6.91, 6.312, 16.069], [9.894, 7.629, 8.63], [5.904, 8.037, 13.492], [5.708, 5.776, 7.083], [1.197, 8.036, 6.354], [9.841, 6.279, 12.658], [0.794, 8.129, 7.952], [0.125, 5.529, 6.8], [5.364, 4.312, 14.756], [8.999, 10.402, 8.379], [2.305, 1.253, 7.718], [1.949, 1.319, 14.443], [0.942, 1.291, 5.372], [7.701, 0.554, 7.677], [5.988, 5.991, 8.67], [3.509, 1.893, 8.625], [5.922, 9.782, 11.623], [7.897, 7.729, 11.793], [3.137, 6.301, 12.024], [0.524, 9.231, 5.502], [6.378, 8.294, 11.873], [2.278, 9.198, 12.745], [0.349, 4.855, 14.866], [8.339, 3.732, 8.448], [0.599, 5.483, 13.303], [3.242, 3.494, 8.634], [4.696, 9.592, 7.191], [5.389, 7.23, 6.421], [7.774, 2.646, 6.072], [4.857, 0.524, 6.49], [4.173, 8.086, 7.099], [3.754, 5.82, 10.577], [3.883, 7.493, 8.592], [3.593, 0.827, 5.506], [8.862, 3.895, 9.973], [4.892, 8.394, 15.714], [9.034, 6.68, 11.327], [1.544, 5.079, 7.46], [6.196, 0.616, 5.591], [10.491, 3.608, 10.227], [2.179, 2.598, 11.644], [10.001, 7.379, 10.224], [0.556, 6.672, 5.733], [9.164, 0.383, 9.896], [4.136, 6.148, 13.271], [10.387, 0.167, 5.859], [2.803, 8.039, 6.238], [2.924, 4.26, 7.229], [8.816, 1.218, 11.224], [10.269, 0.291, 7.469], [4.534, 5.396, 20.888], [8.78, 1.855, 22.775], [6.319, 5.327, 23.797], [3.048, 10.802, 19.235], [2.044, 7.073, 24.774], [6.654, 2.535, 13.098], [1.637, 7.994, 16.621], [5.023, 7.26, 20.028], [5.172, 3.618, 20.318], [5.266, 6.425, 14.945], [8.243, 4.054, 14.705], [8.64, 8.865, 22.81], [9.73, 1.824, 24.552], [5.155, 3.562, 22.566], [3.453, 6.69, 18.767], [6.318, 1.826, 23.804], [8.516, 3.574, 24.898], [3.374, 8.825, 24.735], [7.207, 7.079, 23.179], [3.947, 6.159, 16.41], [9.846, 1.626, 14.525], [2.045, 10.57, 24.777], [4.298, 8.797, 22.963], [7.208, 3.576, 23.179], [4.334, 1.768, 22.93], [8.514, 7.069, 24.894], [5.361, 7.152, 22.262], [8.066, 6.927, 21.258], [6.358, 8.84, 20.526], [3.625, 8.908, 21.012], [9.731, 5.325, 24.539], [1.02, 0.957, 16.992], [9.587, 1.237, 20.916], [3.37, 1.823, 24.725], [0.293, 3.567, 23.835], [9.87, 3.172, 16.595], [7.208, 10.577, 23.182], [8.691, 5.136, 22.853], [2.97, 7.078, 22.991], [8.513, 10.571, 24.904], [0.292, 7.072, 23.838], [0.292, 10.57, 23.847], [6.317, 8.826, 23.806], [1.005, 5.32, 25.611], [4.334, 5.431, 22.954], [5.132, 10.443, 19.983], [3.262, 4.811, 17.877], [9.012, 5.133, 20.792], [3.546, 8.181, 17.301], [7.148, 3.894, 21.098], [9.73, 8.825, 24.547], [8.396, 8.779, 20.514], [3.372, 5.326, 24.723], [6.524, 2.178, 16.081], [1.274, 6.849, 14.257], [2.776, 10.54, 22.837], [0.459, 5.333, 21.153], [7.837, 10.728, 21.132], [7.907, 6.536, 17.761], [2.277, 9.602, 18.801], [1.004, 1.825, 25.621], [1.437, 3.655, 20.917], [1.481, 5.417, 17.121], [8.512, 8.191, 18.66], [9.189, 5.23, 18.728], [2.043, 3.572, 24.772], [1.003, 8.819, 25.619], [5.308, 10.552, 22.301], [1.893, 10.14, 20.799], [7.951, 0.565, 12.348], [1.156, 1.544, 21.093], [2.661, 3.617, 22.736], [0.824, 9.497, 13.421], [4.844, 8.912, 18.607], [10.375, 9.766, 20.689], [9.694, 3.214, 20.596], [7.777, 3.325, 18.279], [5.112, 3.766, 18.244], [10.55, 3.788, 12.886], [9.617, 3.143, 18.306], [9.504, 1.434, 18.814], [9.912, 3.326, 14.691], [10.383, 1.466, 11.878], [2.4, 1.314, 16.143], [6.312, 2.53, 17.791], [3.482, 10.518, 16.464], [3.49, 9.303, 13.825], [0.726, 6.568, 15.963], [0.763, 3.6, 18.767], [2.996, 3.925, 19.717], [0.342, 0.65, 13.554], [6.383, 6.319, 18.996], [6.701, 3.208, 14.652], [5.857, 10.576, 14.296], [6.047, 1.215, 18.849], [3.003, 2.884, 16.642], [9.601, 6.938, 16.308], [6.149, 0.698, 12.651], [4.344, 1.828, 20.854], [5.609, 7.432, 10.777]]}, "run_times": ["melt and quench of 2 cells with the learned potential PET-MAD, 64 runs (172 atoms): 3,551 to 6,414 s each on 4 vCPUs (AMD EPYC, Intel Xeon).", "r²SCAN relaxation, 128 runs (172 atoms): 168 to 1,793 s each on 16 vCPUs (AMD EPYC, Intel Xeon).", "HSE06 single point, 2 runs (172 atoms): 1,101 to 1,253 s each on 16 vCPUs (AMD EPYC, Intel Xeon)."]}